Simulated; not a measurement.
{"formula": "KNaCo2Cl6", "space_group": "C2/c", "property": "magnetic ordering temperature, exchange couplings and magnons", "method": {"name": "r²SCAN+U+rVV10 (U = 2.3 eV on Co) fit to collinear orders' energies, with a classical Monte Carlo", "program": "The DFT code and UppASD 6.0.2", "known_error": "On oxides and fluorides with a U it was mostly too low, and came within a quarter of the measured ordering temperature for 7 of 9 in our first test but only 1 of 11 in a second, where it gave 0.1 to 2 times the measured one, and it was far too high for a ferromagnetic iodide."}, "notes": ["These values belong to the calculated collinear order, which may well not be the real one, and another order would have others.", "The couplings are from the energies of collinear orders, with the relaxed crystal held. 19 runs were made, in cells of up to 40 atoms. The k-meshes have 12 to 24 points.", "The Curie–Weiss temperature is much rougher than an ordering temperature, and can have the wrong sign where couplings compete.", "A coupling's neighbours are the number of such pairs that an atom of its first site has, on average.", "With the same couplings, quantum spins S would have mean-field and Curie–Weiss temperatures (S + 1)/S times as large as these classical ones.", "With a U the couplings and magnons may still be too strong. Classical spins order too low, which can hide that in the temperature.", "The remaining notes are on the crystal's structure and ground state.", "In our tests on five chlorides and bromides, the gap in r²SCAN with a U was up to 1.5 eV too narrow.", "r²SCAN+U+rVV10 can choose the wrong magnetic order, or give one to a crystal that really has none."], "caution": "Some of these results are doubtful; see the notes after them.", "values": {"neel_temperature_K": null, "mean_field_temperature_K": null, "curie_weiss_temperature_K": -28, "model_keeps_the_order": null, "magnon_bandwidth_meV": null, "mean_spins_with_what_they_induce_μB": {"Co": 3.0}, "chief_couplings": [{"pair": "Co–Co", "distance_Å": 3.84, "neighbours": 2, "spins": "opposed", "J_meV": -3.31}, {"pair": "Co–Co", "distance_Å": 4.93, "neighbours": 1, "spins": "parallel", "J_meV": -0.06}, {"pair": "Co–Co", "distance_Å": 6.44, "neighbours": 1, "spins": "opposed", "J_meV": -0.19}, {"pair": "Co–Co", "distance_Å": 6.5, "neighbours": 2, "spins": "parallel", "J_meV": 0.06}, {"pair": "Co–Co", "distance_Å": 7.69, "neighbours": 1, "spins": "opposed", "J_meV": -0.38}]}, "structure": {"cell": {"a": 13.685, "b": 12.978, "c": 6.497, "beta": 108.2}, "sites": [["K", "4e", 0, 0.1011, 0.25], ["Na", "4e", 0, 0.7255, 0.25], ["Co", "8f", 0.2056, 0.4213, 0.1093], ["Cl", "8f", 0.1165, 0.2872, 0.1711], ["Cl", "8f", 0.1234, 0.0983, 0.7333], ["Cl", "8f", 0.1577, 0.4256, 0.7329]], "relaxed_in": "r²SCAN+U+rVV10 (U = 2.3 eV on Co)", "starting_structure": "a calculated one from the Alexandria database"}, "ground_state": {"method": "r²SCAN+U+rVV10", "program": "dft", "energy_above_hull_meV_per_atom": 82, "magnetic_order": "antiferromagnetic"}, "notes_on_the_results": {"notes": ["They are fitted to E = −Σ J e·e over pairs of unit vectors, so a positive J favours parallel spins. There are 9 couplings, out to 7.7 Å, which take in those of longer bonds. Of the couplings, 4 are too small to tell from none, and taken as none. The fit misses the energies by 0.04 meV per spin, where those energies span 7.2 meV per spin.", "All of one atom's couplings add up to: Co +7.24 meV. In such a sum each counts as positive where it favours this order. In the model, parallel spins lie 7.2 meV per spin above this order, with the structure held.", "Cooled in UppASD, the model ends in another collinear order, 0.06 meV per spin below this order. That gain is 1.5% of the cooled state's energy. In that state the Co–Co pairs at 4.93 Å that are parallel in this order have a mean cosine of −1.00. The gain is under twice what the fit misses its own energies by, so it doesn't show which state is really lower.", "In a classical Monte Carlo (UppASD) the cooled state orders at 9.5 K, against 28 K in mean field. Since that state isn't the collinear order that was calculated, neither of its temperatures is given as a value. In one direction its order has next to no stiffness, since its layers or chains are hardly coupled or since couplings cancel, and a lone layer or chain of such spins never quite orders. So the Monte Carlo's figure is only an estimate: the temperature at which the order spreads across the finite sample that was simulated, or across one of its layers. Whether and where the real crystal orders would depend on its anisotropy and on quantum fluctuations, which are left out.", "The remaining notes are on the crystal's structure and ground state.", "The crystal's relaxation moved far from the starting structure."]}, "run_times": {"this_property": ["r²SCAN+U+rVV10 single point, 19 runs (spin-polarised): from 9 s (20 atoms, 24 k-points) to 53 s (40 atoms, 12 k-points) on 16 vCPUs, summing to 8.1 min.", "UppASD, classical Heisenberg Monte Carlo temperature scan with the model's ground state (4 spins and 14 couplings per cell, supercells of some thousands of spins): 26 s on 16 vCPUs (AMD EPYC).", "Together these used 2.3 vCPU-hours."]}}